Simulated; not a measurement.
{"formula": "Rb2AgVS4", "space_group": "Fddd", "property": "dielectric response", "method": {"name": "r²SCAN perturbation theory for the field, and r²SCAN+rVV10 finite displacements for the vibrations, at 0 K", "program": "dft", "known_error": "In our tests against measurements, in r²SCAN, electronic permittivities under 5, in transition metals' compounds, were typically 10% off (4 crystals), and static ones under 20 were 4% off (85, mostly measured at room temperature)."}, "notes": ["The indices and the reflectance, at normal incidence, hold well below the gap and above the vibrations, and the polarisability is by Clausius and Mossotti's relation. A single permittivity is a mean over directions, and the single index and the reflectance follow from the mean electronic permittivity. The principal indices are listed lowest first, and the birefringence is their spread.", "Tensors have x along a and y in the plane of a and b, and a Born tensor is that of the atom at its site's listed position, with a row for each direction of the field.", "The listed frequencies are harmonic, at Γ and transverse, with each degenerate set given once. Stability away from Γ wasn't calculated.", "The remaining notes are on the crystal's structure and ground state.", "r²SCAN+rVV10 puts Cu's and Ag's filled d levels too high, so such a compound's gap is typically 0.6 to 1.1 eV too narrow, and can close."], "caution": "Some of these results are doubtful; see the notes after them.", "values": {"static_permittivity": 6.82, "electronic_permittivity": 4.29, "ionic_permittivity": 2.53, "refractive_index": 2.07, "principal_refractive_indices": [1.927, 1.984, 2.287], "birefringence": 0.36, "reflectance_below_the_gap": 0.122, "electronic_polarisability_Å3_per_formula_unit": 27.4, "static_permittivity_tensor": [[8.01, 0, 0], [0, 6.83, 0], [0, 0, 5.63]], "electronic_permittivity_tensor": [[5.23, 0, 0], [0, 3.94, 0], [0, 0, 3.71]], "born_charges_e": [{"site": "Rb", "mean": 1.25, "tensor": [[1.12, 0.03, 0], [0.09, 1.36, 0], [0, 0, 1.28]]}, {"site": "Ag", "mean": 0.3, "tensor": [[0.14, 0, 0], [0, 0.37, 0], [0, 0, 0.38]]}, {"site": "V", "mean": 2.26, "tensor": [[3.2, 0, 0], [0, 2.01, 0], [0, 0, 1.58]]}, {"site": "S", "mean": -1.27, "tensor": [[-1.4, 0.97, -0.83], [0.44, -1.27, 0.73], [-0.31, 0.64, -1.13]]}], "infrared_active_frequencies_cm-1": [51, 52, 55, 76, 86, 96, 101, 104, 156, 180, 185, 220, 225, 289, 450, 460, 465], "permittivity_that_each_adds": [0.24, 0.29, 0.06, 0.01, 0.27, 0.01, 0.58, 0.48, 0.14, 0.01, 0.01, 0.01, 0.01, 0.0, 0.22, 0.11, 0.08], "other_optical_frequencies_cm-1": [7, 30, 34, 44, 47, 76, 80, 80, 91, 95, 98, 102, 103, 160, 181, 186, 187, 190, 221, 226, 270, 271, 291, 403, 405, 454, 467, 480], "highest_polar_longitudinal_frequency_cm-1": 480}, "structure": {"origin_choice": 2, "cell": {"a": 5.784, "b": 13.261, "c": 22.892}, "sites": [["Rb", "16g", 0.125, 0.125, 0.4439], ["Ag", "8a", 0.125, 0.125, 0.125], ["V", "8b", 0.125, 0.125, 0.625], ["S", "32h", 0.0796, 0.2773, 0.9309]], "relaxed_in": "r²SCAN+rVV10", "starting_structure": "a measured one from the Crystallography Open Database"}, "ground_state": {"method": "r²SCAN+rVV10", "program": "dft", "energy_above_hull_meV_per_atom": 0, "magnetic_order": "none"}, "notes_on_the_results": {"notes": ["Of the 2.53 that the ions add to the mean permittivity, 0.58 comes from the vibration at 101 cm⁻¹ (kinetic energy 53% Rb, 34% S and 13% V), 0.48 from that at 104 cm⁻¹ (44% Rb, 37% S and 19% V) and 0.29 from that at 52 cm⁻¹ (83% Rb). The lowest vibration that adds 0.1 or more is at 51 cm⁻¹ (73% Rb and 21% Ag), and adds 0.24. The polar vibrations' mean frequency, weighted by what each adds and taken over inverse squares, is 83 cm⁻¹.", "The lowest optical vibration's kinetic energy is 79% Rb and 21% S, and the highest one's 50% S and 50% V.", "The lowest frequency is too near zero to tell whether the crystal would distort, since for such a vibration a real one under 20 cm⁻¹ can't be told from an imaginary one.", "The structure's symmetry forbids piezoelectricity."]}, "run_times": {"this_property": ["r²SCAN+rVV10 finite-difference Γ-point phonons with their ground state (16 atoms, 40 k-points): 1.9 min on 16 vCPUs (Intel Xeon).", "r²SCAN DFPT permittivity and Born charges with their ground state (16 atoms, 40 k-points, further k-points of its own for the field's response): 15 s on 16 vCPUs (AMD EPYC).", "Together these used 34 vCPU-minutes."]}}